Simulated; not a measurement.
{"formula": "Ta2O5", "space_group": "C2/c", "property": "a dopant's or impurity's charge states, levels and formation energy", "of": {"defect": "Cr on Ta's site"}, "series": ["Guests on Ta's site in Ta2O5 (C2/c)", "Cr on Ta's site in different crystals"], "results": {"r²SCAN": {"method": {"name": "r²SCAN supercell at one k-point, searched from several starting structures in PBEsol, corrected for its size, and set against HSE06's band edges, with the energies of the states that are stable or nearly so from a larger supercell of 168 atoms", "program": "VASP 6.6.1 for the supercells and the alignment of the band edges, and our DFT code for the host's permittivities, gap in HSE06 and competing phases, with our own scripts for the search, the relaxations and the size correction", "known_error": "As it's run here, against 45 measured levels of 3d metals on a site (19 in Si or Ge), this method was 0.21 eV off on average, or 17% of the gap (101% at worst), and mostly too high, where guessing mid-gap is 24% off. Any that it didn't find in the gap (8) count as at its edge. That missed our pass mark, since it often mistook the change from one guest to another. As it's run here, 30 levels of 3d metals were 0.19 eV from measured ones on average, or 22% of their mean depth, and mostly too high. Any that it didn't find in the gap (1) count as at its edge. The tests of the method as it's run here weren't blind: the calculation, and our rules for which values count, were refined after results on those cases had been seen, though nothing was fitted to them. With earlier builds and no larger supercell, a blind test passed our mark on 28 levels of Ti to Cu, nearly all in tetrahedral semiconductors, whose depths were 0.18 eV from measured ones on average (21% of the mean depth), though both in gaps of over 3.5 eV were 0.8 eV too high. Formation energies were checked only for 8 interstitial 3d metals in Si, and were 0.43 eV (16%) from measured ones on average, and mostly too low.", "formation_energies": "They are VASP's, all raised by 0.09 eV, which is our DFT code's difference from it on single points at a charge of −2, each with its own elements. That is because VASP's PAW files here are lighter."}, "values": {"host_band_gap_in_HSE06_eV": 4.74, "stable_charges": [1, 0, -1, -2], "further_charges_may_be_stable": true, "transition_levels": [{"charges": "+1/0", "above_valence_band_eV": 1.59, "below_conduction_band_eV": 3.15}, {"charges": "0/-1", "above_valence_band_eV": 2.04, "below_conduction_band_eV": 2.7}, {"charges": "-1/-2", "above_valence_band_eV": 2.26, "below_conduction_band_eV": 2.48}], "formation_energy_with_fermi_level_at_valence_band_top_eV": {"+1": 0.23, "0": 1.82, "-1": 3.86, "-2": 6.12}, "formation_energy_with_fermi_level_in_mid_gap_eV": null, "growth_for_these_energies": {"favours_the_defect": "most", "chemical_potentials_from_elements_at_0_K_eV": {"Cr": -4.63, "Ta": -8.07}, "in_equilibrium_with": ["O₂ gas at 1000 K and 1 bar", "solid CrTaO₄ (structure from our own calculations)"]}, "unpaired_electrons": {"+1": 0, "0": 1, "-1": 2, "-2": 3}, "capture_of_a_carrier": {"charge_before": -1, "captures": "electron", "zero_phonon_line_eV": 2.48, "relaxation_energy_eV": 1.15, "mean_phonon_energy_meV": 80, "huang_rhys_factor": 14.4, "classical_barrier_to_nonradiative_capture_eV": 0.39, "emission_peak_if_radiative_eV": 1.33, "emission_width_at_300_K_eV": 0.75}}, "bader_charges": {"method": "Bader's partition of r²SCAN's density in our DFT code, on VASP's structures and spins, in units of e. They are usually much smaller than formal charges.", "by_the_cell's_charge": {"+1": {"guest": 2.29, "atom_that_it_replaces": 3.05, "nearest_neighbours": [{"element": "O", "count": 4, "mean_charge": -0.93, "in_the_perfect_crystal": -1.2}]}, "0": {"guest": 2.22, "atom_that_it_replaces": 3.05, "nearest_neighbours": [{"element": "O", "count": 3, "mean_charge": -0.96, "in_the_perfect_crystal": -1.17}]}, "−1": {"guest": 2.1, "atom_that_it_replaces": 3.05, "nearest_neighbours": [{"element": "O", "count": 5, "mean_charge": -1.14, "in_the_perfect_crystal": -1.22}]}, "−2": {"guest": 1.93, "atom_that_it_replaces": 3.05, "nearest_neighbours": [{"element": "O", "count": 6, "mean_charge": -1.19, "in_the_perfect_crystal": -1.23}]}}}, "second_code": {"method": "Our DFT code repeated the stable states in r²SCAN as single points on VASP's structures and spins, with its own PAW files and its own energies of the elements. It then searched each for a lower electronic state, with the spin free and the atoms held. The structures, the band edges, any change in a larger supercell and any hydrogen-like estimate are taken from the first calculation, so those aren't checked.", "levels_above_valence_band": {"(+1/0)": {"VASP_eV": 1.59, "dft_eV": 1.59, "difference_as_percent_of_the_gap": -0.1}, "(0/−1)": {"VASP_eV": 2.04, "dft_eV": 2.04, "difference_as_percent_of_the_gap": 0.0}, "(−1/−2)": {"VASP_eV": 2.26, "dft_eV": 2.22, "difference_as_percent_of_the_gap": -0.7}}, "search_by_charge": {"+1": "It found no state more than 0.05 eV lower.", "0": "It found no state more than 0.05 eV lower.", "−1": "It found no state more than 0.05 eV lower.", "−2": "It found no state more than 0.05 eV lower."}}, "g0w0": {"method": "Our DFT code ran G₀W₀ from r²SCAN, without spin–orbit coupling, on the host's own cell, with a k-mesh of 3×3×3, and on the defect's closed shells, with the supercell's 70 sites and one k-point. A closed shell's quasiparticle gives the level with the atoms held, and our own code corrects that for the cell's size, taking its charge as a point. VASP's energy of the relaxation that follows is added where an electron leaves, and subtracted where one arrives. A level that takes several electrons at once is the mean of its steps. These levels weren't converged in the cell's size or checked against measurements, and a d or f level can depend strongly on the functional from which G₀W₀ starts.", "host's_gap_eV": 4.9, "levels": {"(+1/0)": {"r²SCAN's_level_as_percent_of_HSE06's_gap": 34, "G₀W₀'s_level_above_its_valence_band_eV": 1.5, "as_percent_of_its_gap": 31, "steps": [{"from_charge": 1, "to_charge": 0, "G₀W₀'s_level_with_the_atoms_held_eV": 2.55, "r²SCAN's_relaxation_energy_eV": 1.04, "change_in_a_larger_supercell_eV": -0.01}]}}}}, "HSE06": {"method": {"name": "HSE06 supercell at one k-point, with the atoms relaxed from where r²SCAN left them after a search in PBEsol, and also from where the other hybrid did, and corrected for its size, with r²SCAN's changes of energy in a larger supercell of 168 atoms", "program": "Our DFT code, after the semilocal runs in VASP 6.6.1, with our own scripts for the search, the relaxations and the size correction", "known_error": "As it's run here, against 45 measured levels of 3d metals on a site (19 in Si or Ge), this method was 0.18 eV off on average, or 16% of the gap (101% at worst), where guessing mid-gap is 24% off. Any that it didn't find in the gap (7) count as at its edge. That missed our pass mark, since it often mistook the change from one guest to another. As it's run here, 30 levels of 3d metals were 0.18 eV from measured ones on average, or 21% of their mean depth. Any that it didn't find in the gap (5) count as at its edge. The tests of the method as it's run here weren't blind: the calculation, and our rules for which values count, were refined after results on those cases had been seen, though nothing was fitted to them."}, "values": {"host_band_gap_eV": 4.75, "stable_charges": [1, 0, -1, -2], "further_charges_may_be_stable": true, "transition_levels": [{"charges": "+1/0", "above_valence_band_eV": 1.03, "below_conduction_band_eV": 3.72}, {"charges": "0/-1", "above_valence_band_eV": 1.6, "below_conduction_band_eV": 3.15}, {"charges": "-1/-2", "above_valence_band_eV": 1.9, "below_conduction_band_eV": 2.85}], "capture_of_a_carrier": {"charge_before": -1, "captures": "electron", "zero_phonon_line_eV": 2.85, "relaxation_energy_eV": 1.29, "mean_phonon_energy_meV": 85, "huang_rhys_factor": 15.1, "classical_barrier_to_nonradiative_capture_eV": 0.47, "emission_width_at_300_K_eV": 0.81}}}, "DD-RSH-CAM": {"method": {"name": "DD-RSH-CAM supercell at one k-point, with the atoms relaxed from where r²SCAN left them after a search in PBEsol, and also from where the other hybrid did, and from its own state with a further hole, and corrected for its size, with r²SCAN's changes of energy in a larger supercell of 168 atoms", "program": "Our DFT code, after the semilocal runs in VASP 6.6.1, with our own scripts for the search, the relaxations and the size correction", "known_error": "As it's run here, against 42 measured levels of 3d metals on a site (19 in Si or Ge), this method was 0.23 eV off on average, or 19% of the gap (89% at worst), where guessing mid-gap is 24% off. Any that it didn't find in the gap (7) count as at its edge. That missed our pass mark, since it often mistook the change from one guest to another. It gave no value for 3 more. As it's run here, 27 levels of 3d metals were 0.44 eV from measured ones on average, or 51% of their mean depth. We count that as a miss. Any that it didn't find in the gap (7) count as at its edge. It gave no value for 3 more, which may be the harder ones. The tests of the method as it's run here weren't blind: the calculation, and our rules for which values count, were refined after results on those cases had been seen, though nothing was fitted to them."}, "values": {"host_band_gap_eV": 5.64, "stable_charges": [1, -1, -2], "further_charges_may_be_stable": true, "transition_levels": [{"charges": "+1/-1", "above_valence_band_eV": 1.7, "below_conduction_band_eV": 3.94}, {"charges": "-1/-2", "above_valence_band_eV": 2.34, "below_conduction_band_eV": 3.3}], "capture_of_a_carrier": {"charge_before": -1, "captures": "electron", "zero_phonon_line_eV": 3.3, "relaxation_energy_eV": 1.84, "mean_phonon_energy_meV": 49, "huang_rhys_factor": 37.8, "classical_barrier_to_nonradiative_capture_eV": 0.29, "emission_peak_if_radiative_eV": 1.46, "emission_width_at_300_K_eV": 0.82}}}}, "explaining_quantities": {"about": "These are for the first supercell, and the charges that came out stable, except those whose energy is only an estimate. Each functional relaxes from the last one's structure, and stops once it's predicted to gain under 8 meV more (16 in r²SCAN, after its first step), so distances may be a few hundredths of an Å off its own minimum, or still the last one's. One k-point can split bonds that should be equal, by as much as 6% for a soft centre in a narrow gap, and so a splitting of that size doesn't show a real distortion. A guest's move off its site may be false too. Orbitals are Kohn–Sham ones at the supercell's one k-point, which misses the band edges, and count from that functional's own valence-band top with no correction for the cell's charge, so they aren't transition levels. The nearest atoms needn't all be bonded.", "host_band_edges_on_r²SCAN's_structure_with_the_mean_potentials_aligned": {"r²SCAN": {"valence_band_top_eV": 0.0, "conduction_band_bottom_eV": 3.63}, "HSE06": {"valence_band_top_eV": -0.72, "conduction_band_bottom_eV": 4.02}}, "host_static_permittivity_in_r²SCAN_principal_values": [20.1, 29.1, 47.3], "r²SCAN": {"moments_and_shares": "within VASP's atomic spheres", "nearest_atoms_of_the_replaced_atom_Å": {"O": [1.84, 1.91, 1.99, 1.99, 2.13, 2.16]}, "by_charge": {"+1": {"nearest_atoms_Å": {"O": [1.62, 1.71, 1.75, 1.87, 2.14, 2.2]}, "guest_off_its_site_Å": 0.04, "largest_move_of_a_host_atom_Å": 0.25, "the_cell's_moment_μB": 0, "highest_filled_orbital": {"eV": -0.06, "percent_on_the_guest": 0}, "lowest_empty_orbital": {"eV": 1.53, "percent_on_the_guest": 66}}, "0": {"no_atom_moved_in_this_functional": true, "nearest_atoms_Å": {"O": [1.63, 1.82, 1.85, 2.02, 2.04, 2.11]}, "guest_off_its_site_Å": 0.09, "largest_move_of_a_host_atom_Å": 0.21, "the_cell's_moment_μB": 1, "moment_on_the_guest_μB": 1.1, "highest_filled_orbital": {"eV": 0.39, "percent_on_the_guest": 51}, "lowest_empty_orbital": {"eV": 1.42, "percent_on_the_guest": 65}}, "-1": {"no_atom_moved_in_this_functional": true, "nearest_atoms_Å": {"O": [1.73, 1.87, 1.87, 2.03, 2.07, 2.11]}, "guest_off_its_site_Å": 0.12, "largest_move_of_a_host_atom_Å": 0.13, "the_cell's_moment_μB": 2, "highest_filled_orbital": {"eV": 1.04, "percent_on_the_guest": 60}, "lowest_empty_orbital": {"eV": 1.77, "percent_on_the_guest": 65}}, "-2": {"nearest_atoms_Å": {"O": [1.89, 1.92, 1.93, 2.05, 2.06, 2.07]}, "guest_off_its_site_Å": 0.13, "largest_move_of_a_host_atom_Å": 0.19, "the_cell's_moment_μB": 3, "moment_on_the_guest_μB": 2.58, "highest_filled_orbital": {"eV": 1.24, "percent_on_the_guest": 70}, "lowest_empty_orbital": {"eV": 3.69, "percent_on_the_guest": 8}}}}, "HSE06": {"moments_and_shares": "Hirshfeld's and Voronoi's, in our DFT code", "nearest_atoms_of_the_replaced_atom_Å": {"O": [1.83, 1.91, 1.98, 1.99, 2.12, 2.15]}, "by_charge": {"+1": {"nearest_atoms_Å": {"O": [1.66, 1.7, 2.2, 2.24]}, "guest_off_its_site_Å": 0.09, "largest_move_of_a_host_atom_Å": 0.3, "the_cell's_moment_μB": 0, "highest_filled_orbital": {"eV": -0.06, "percent_on_the_guest": 0}, "lowest_empty_orbital": {"eV": 2.88, "percent_on_the_guest": 57}}, "0": {"nearest_atoms_Å": {"O": [1.81, 1.84, 2.03, 2.05, 2.11]}, "guest_off_its_site_Å": 0.08, "largest_move_of_a_host_atom_Å": 0.27, "the_cell's_moment_μB": 1, "moment_on_the_guest_μB": 1.12, "highest_filled_orbital": {"eV": -0.01, "percent_on_the_guest": 9}, "lowest_empty_orbital": {"eV": 2.81, "percent_on_the_guest": 58}}, "-1": {"nearest_atoms_Å": {"O": [1.71, 1.87, 2.04, 2.09, 2.11]}, "guest_off_its_site_Å": 0.12, "largest_move_of_a_host_atom_Å": 0.13, "the_cell's_moment_μB": 2, "moment_on_the_guest_μB": 1.98, "highest_filled_orbital": {"eV": 0.41, "percent_on_the_guest": 36}, "lowest_empty_orbital": {"eV": 3.0, "percent_on_the_guest": 57}}, "-2": {"nearest_atoms_Å": {"O": [1.89, 1.93, 1.94, 2.05, 2.07, 2.07]}, "guest_off_its_site_Å": 0.13, "largest_move_of_a_host_atom_Å": 0.18, "the_cell's_moment_μB": 3, "moment_on_the_guest_μB": 2.73, "highest_filled_orbital": {"eV": 0.7, "percent_on_the_guest": 49}, "lowest_empty_orbital": {"eV": 4.84, "percent_on_the_guest": 4}}}}, "DD-RSH-CAM": {"moments_and_shares": "Hirshfeld's and Voronoi's, in our DFT code", "nearest_atoms_of_the_replaced_atom_Å": {"O": [1.82, 1.9, 1.98, 1.99, 2.12, 2.14]}, "by_charge": {"+1": {"nearest_atoms_Å": {"O": [1.89, 1.95, 2.0, 2.01, 2.03]}, "guest_off_its_site_Å": 0.21, "largest_move_of_a_host_atom_Å": 0.14, "the_cell's_moment_μB": 0, "moment_on_the_guest_μB": 2.67, "highest_filled_orbital": {"eV": -0.12, "percent_on_the_guest": 3}, "lowest_empty_orbital": {"eV": 3.8, "percent_on_the_guest": 4}}, "-1": {"nearest_atoms_Å": {"O": [1.92, 1.96, 2.03, 2.04, 2.1]}, "guest_off_its_site_Å": 0.16, "largest_move_of_a_host_atom_Å": 0.14, "the_cell's_moment_μB": 2, "moment_on_the_guest_μB": 2.75, "highest_filled_orbital": {"eV": -0.06, "percent_on_the_guest": 6}, "lowest_empty_orbital": {"eV": 4.53, "percent_on_the_guest": 5}}, "-2": {"nearest_atoms_Å": {"O": [1.9, 1.93, 1.96, 2.06, 2.06, 2.09]}, "guest_off_its_site_Å": 0.13, "largest_move_of_a_host_atom_Å": 0.19, "the_cell's_moment_μB": 3, "moment_on_the_guest_μB": 2.79, "highest_filled_orbital": {"eV": 0.02, "percent_on_the_guest": 15}, "lowest_empty_orbital": {"eV": 5.75, "percent_on_the_guest": 1}}}}}, "structure": {"host": {"relaxed_in": "r²SCAN", "relaxed_by": "our DFT code", "cell": {"a": 12.823, "b": 4.867, "c": 5.535, "beta": 103.8}, "sites": [["Ta", "8f", 0.1403, 0.2463, 0.2657], ["O", "4e", 0, 0.1033, 0.25], ["O", "8f", 0.1103, 0.4453, 0.9752], ["O", "8f", 0.2049, 0.0705, 0.6276]], "starting_structure": "a calculated one from the Open Quantum Materials Database"}, "defect_in_r²SCAN": {"supercell_vectors_Å": [[6.411, -7.301, 0.028], [-7.755, -2.434, 5.341], [-5.068, -7.301, -5.397]], "the_16_nearest_atoms_from_the_guest_by_charge_Å": {"+1": [["O", 0.02, 0.9, -1.35], ["O", -1.6, -0.6, -0.03], ["O", 0.93, -1.38, -0.57], ["O", -0.54, 1.38, 1.14], ["O", 1.86, 0.87, 0.61], ["O", 0.38, -0.86, 1.99], ["Ta", 2.19, 0.02, 2.53], ["O", -1.08, -1.68, -2.74], ["O", -2.82, 1.49, -1.27], ["O", 1.02, 3.29, -0.7], ["Ta", -3.54, 0.02, -0.16], ["O", 2.91, -1.49, 1.46], ["O", 2.49, 1.55, -2.06], ["O", -0.65, -3.37, 1.15], ["Ta", -0.63, -2.37, 2.7], ["Ta", -0.59, 2.41, 2.69]], "0": [["O", 0.03, 0.81, -1.41], ["O", -1.67, -0.71, -0.08], ["O", -0.66, 1.35, 1.08], ["O", 0.97, -1.6, -0.76], ["O", 1.8, 0.8, 0.55], ["O", 0.33, -0.93, 1.86], ["Ta", 2.15, -0.06, 2.47], ["O", 0.96, 3.21, -0.76], ["O", -2.89, 1.4, -1.33], ["Ta", -3.48, -0.12, -0.2], ["O", -1.15, -1.75, -2.82], ["O", 2.85, -1.56, 1.39], ["O", 2.45, 1.48, -2.12], ["Ta", -0.67, 2.35, 2.63], ["Ta", -0.67, -2.45, 2.62], ["Ta", 2.82, 2.33, -0.17]], "-1": [["O", 0.02, 0.8, -1.53], ["O", -0.69, 1.38, 1.05], ["O", -1.73, -0.72, -0.11], ["O", 1.79, 0.8, 0.53], ["O", 0.98, -1.64, -0.8], ["O", 0.31, -0.94, 1.87], ["Ta", 2.12, -0.07, 2.45], ["O", 0.97, 3.24, -0.77], ["Ta", -3.49, -0.14, -0.23], ["O", 2.82, -1.57, 1.37], ["O", -2.93, 1.4, -1.34], ["O", -1.17, -1.77, -2.84], ["Ta", -0.71, 2.35, 2.6], ["O", 2.47, 1.47, -2.14], ["Ta", 0.64, 2.34, -2.69], ["Ta", 2.8, 2.33, -0.19]], "-2": [["O", -0.06, 0.93, -1.64], ["O", -0.73, 1.47, 1.01], ["O", -1.79, -0.7, -0.19], ["O", 1.79, 0.87, 0.48], ["O", 0.98, -1.59, -0.87], ["O", 0.28, -0.88, 1.86], ["Ta", 2.08, 0.01, 2.4], ["O", 2.79, -1.49, 1.31], ["Ta", -3.49, -0.08, -0.3], ["O", 0.94, 3.31, -0.83], ["O", -1.2, -1.71, -2.9], ["Ta", 0.53, 2.31, -2.68], ["Ta", -0.73, -2.4, 2.56], ["Ta", -0.77, 2.42, 2.53], ["O", -2.97, 1.48, -1.41], ["O", -0.76, -3.41, 1.03]]}}}, "notes": {"on all the methods": ["Charges from +1 to −2 were calculated, in a supercell of 70 atoms whose images lie 9.7 Å apart. There, at one mean-value k-point, away from Γ, VASP relaxed 68 defect structures with PBEsol, and then, with r²SCAN, the best at each charge that the defect held. A relaxation stops, often at its first step in the second functional, once it is predicted to gain under 4 meV more in the first or 8 meV in the second (16 after its first step), and that gain is counted. One that runs out of steps may have up to 50 meV left. The size correction (after Kumagai and Oba) uses a static permittivity of 20 to 47 by axis. Of the structures in PBEsol, 16 began from random distortions, at charges of +1, 0, −1 and −2. Where PBEsol left other forms near the best there, the lowest few were relaxed in r²SCAN too. That stage found no clearly lower state that is counted.", "Only the nearest neighbours are listed, so longer bonds may be left out.", "Every value leaves out spin–orbit coupling, which in r²SCAN narrows the host's gap by 0.03 eV (1%).", "The host was relaxed with its symmetry kept. On a coarser k-mesh that both codes took, VASP's gap with the supercell's PAW files differs from our DFT code's in HSE06 by −0.093 eV (−2.0%), and in DD-RSH-CAM by −0.162 eV (−2.9%). The conduction-band bottom is set by our DFT code's gap, so depths below it from VASP's cells would change by as much against VASP's own.", "DD-RSH-CAM's share of exact exchange comes from the electronic permittivity in r²SCAN, and wasn't made self-consistent. Fitted to the screening in the random-phase approximation on r²SCAN's bands, its inverse range is 1.43 Å⁻¹.", "The search can still miss a lower structure. In 91 settled defects of a random sample, twelve further random starting structures at each charge that they held lowered the least energy at some Fermi level by over 0.1 eV in 11, in r²SCAN's first supercell. The median of those falls was 0.4 eV (17% of the gap), and the largest 1.9 eV. Counting unstable charges too, 27 of 424 states fell by over 0.1 eV. This record's values include no such further random structures.", "To scale any error here, 0.1 eV is 2.1% of this crystal's gap in HSE06. The tests and other runs of ours that the methods' notes cite mostly used earlier builds of the programs."], "on r²SCAN": ["Aligned by the mean electrostatic potential, HSE06's valence-band top lies 0.72 eV below r²SCAN's, and its conduction-band bottom 0.39 eV above r²SCAN's, whose gap is 3.63 eV with the supercell's settings. Unless it is said below, a deep level stays put while those edges move, so its depth changes by that edge's shift.", "With r²SCAN, VASP also relaxed the states that are stable or nearly so in a larger supercell, of 168 atoms whose images lie 12.8 Å apart, and corrected them likewise. That changed their energies by +0.01 eV at +1, +0.01 eV at 0, +0.05 eV at −1 and +0.12 eV at −2. The results include those changes, while the structures and the relaxation that follows a capture are the first cell's. Any other charge takes the change of the nearest one that was repeated. Counting from the valence-band top, the first cell alone gave (+1/0) at 1.60 eV; (0/−1) at 2.00 eV; (−1/−2) at 2.19 eV. A still larger cell might move the formation energy by up to as much again, either way.", "At a charge of +1, it has 6 O at 1.62 to 2.20 Å, where Ta had 6 O at 1.84 to 2.15 Å. At a charge of 0, with one unpaired electron and 77% of the atoms' spin on one Cr, it has 6 O at 1.63 to 2.11 Å, where Ta had 6 O at 1.84 to 2.15 Å. At a charge of −1, with two unpaired electrons and 88% of the atoms' spin on one Cr, it has 6 O at 1.73 to 2.11 Å, where Ta had 6 O at 1.84 to 2.15 Å. At a charge of −2, with three unpaired electrons and 94% of the atoms' spin on one Cr, it has 6 O at 1.89 to 2.07 Å, where Ta had 6 O at 1.84 to 2.15 Å.", "At a charge of −1 the defect can capture an electron from the conduction-band bottom, which frees 2.48 eV. The atoms then move, by 2.4 amu^½ Å in mass-weighted distance, and give 1.15 eV to phonons, so the emission peaks at 1.33 eV. Of that relaxation, 0.37 eV is the correction for the cell's size, mostly for the ions' polarisation beyond it. The motion and its forces are only those within the cell. By the forces that set off that motion, the phonons' mean energy is 80 meV, and so the Huang–Rhys factor is 14. That makes the band 0.71 eV wide at half its height in the cold, and 0.75 eV at 300 K. The two states' parabolas cross 0.39 eV up, which is the classical barrier to capture without light. Any error in HSE06's gap passes into these energies. Stiff modes rule the phonons' mean energy, so the Huang–Rhys factor is a lower bound. This isn't the light of a transition within Cr's own d or f shells, which wasn't calculated. In our tests of an earlier version of this method in GaN, emission peaks were 0.15 to 0.9 eV too low, or 4 to 26% of its gap.", "At a charge of −1 at least one starting structure didn't settle, or moved atoms too far out for this cell, and is left out. Where Cr has a partly filled d or f shell, its levels are less sure, since r²SCAN misplaces such a shell. The search stops at a charge of −2, though the defect may have room for more electrons. So a level may be missing, and the formation energy too high where the Fermi level is high. Runs beyond it were made, but some didn't settle or moved atoms too far out for this cell.", "These numbers aren't settled, and are only for information. In mid-gap the formation energy came out at 1.38 eV.", "O₂ is taken as no richer than at 1000 K and 1 bar, and all else is at 0 K. With the Fermi level less than 1.68 eV below the conduction-band bottom its energy is below zero, so it would form until it had pushed the Fermi level back.", "The charge −1 is stable by only 0.11 eV, which is within this method's error, so it may not be stable at all. In such a compound of Ta, HSE06's gap may be too wide as well as too narrow, and the levels' depths err with it. The edges' error also passes into the formation energies of charged states, and of those with a shallow or localised carrier.", "The chemical potentials rest on energies at 0 K in r²SCAN, by our DFT code, of the elements, the host and any competing phases, each relaxed within its symmetry and searched for lower magnetic states in small cells. Those phases were picked from lists of known and predicted crystals by earlier calculations and learned potentials' estimates, so one may have been missed. Unmeasured cells that seem to be only the host with a little of the guest weren't counted.", "The potentials depend on a compound of which our lists have no measured structure. If it isn't really so stable, the defect would usually cost less."], "on HSE06": ["Our DFT code then relaxed the perfect cell and five of the defect's structures in HSE06, on the same lattice. The perfect cell's atoms moved by up to 0.04 Å, which gained 0.10 eV, and the defect's structures were given the same moves beforehand. The valence-band top and the gap of 4.75 eV are HSE06's by our DFT code for the crystal's own cell, whose atoms were relaxed likewise, but on a k-mesh and with its symmetry kept. That widened the gap by 0.01 eV.", "At each structure's end our DFT code searched for a lower electronic state, with the net spin free. The atoms were held in that search, so it can miss a state that is lower only once they have moved. For the states that count it found none more than 0.03 eV lower.", "At a charge of 0 the defect was also relaxed from the structure and spin that it first had in DD-RSH-CAM, which gave no clearly lower state that it holds tightly.", "With r²SCAN, VASP also relaxed the states that are stable or nearly so in a larger supercell, of 168 atoms whose images lie 12.8 Å apart, and corrected them likewise. That changed their energies by +0.01 eV at +1, +0.01 eV at 0, +0.05 eV at −1 and +0.12 eV at −2. HSE06 wasn't run in that cell, and its energies at those charges are given the same changes. Any other charge takes the change of the nearest one that was repeated.", "As the Fermi level rises through the gap, the defect's charge goes from +1 to 0, then −1, then −2. (+1/0) lies 1.03 eV above the valence-band top and 3.72 eV below the conduction-band bottom. (0/−1) lies 1.60 eV above the valence-band top and 3.15 eV below the conduction-band bottom. (−1/−2) lies 1.90 eV above the valence-band top and 2.85 eV below the conduction-band bottom.", "Counting from the valence-band top, the study from r²SCAN's energies, in HSE06's gap of 4.74 eV on r²SCAN's structure, has (+1/0) at 1.59 eV; (0/−1) at 2.04 eV; (−1/−2) at 2.26 eV.", "At a charge of −1, with two unpaired electrons and 88% of the atoms' spin on one Cr, it has 6 O at 1.71 to 2.11 Å, where Ta had 6 O at 1.83 to 2.15 Å. At a charge of −2, with three unpaired electrons and 91% of the atoms' spin on one Cr, it has 6 O at 1.89 to 2.07 Å, where Ta had 6 O at 1.83 to 2.15 Å.", "The defect's own relaxation in HSE06 gained 0.11 eV at +1, 0.07 eV at 0, 0.02 eV at −1 and 0.03 eV at −2.", "At a charge of −1 the defect can capture an electron from the conduction-band bottom, which frees 2.85 eV. Of that relaxation, 0.34 eV is the correction for the cell's size, mostly for the ions' polarisation beyond it. The motion and its forces are only those within the cell. By the forces that set off that motion, the phonons' mean energy is 85 meV, and so the Huang–Rhys factor is 15. That makes the band 0.78 eV wide at half its height in the cold, and 0.81 eV at 300 K. The two states' parabolas cross 0.47 eV up, which is the classical barrier to capture without light. Any error in HSE06's gap passes into these energies. Stiff modes rule the phonons' mean energy, so the Huang–Rhys factor is a lower bound. This isn't the light of a transition within Cr's own d or f shells, which wasn't calculated. This hybrid's light, as it's calculated here, wasn't checked against measurement.", "At a charge of −1 at least one starting structure didn't settle, or moved atoms too far out for this cell, and is left out. Where Cr has a partly filled d or f shell, its levels are less sure, since its starting structures and spins come from semilocal functionals, and a hybrid too can misplace such a shell. The search stops at a charge of −2, though the defect may have room for more electrons. So a level may be missing where the Fermi level is high. Runs beyond it were made, but some didn't settle or moved atoms too far out for this cell.", "In such a compound of Ta, HSE06's gap may be too wide as well as too narrow, and the levels' depths err with it."], "on DD-RSH-CAM": ["Our DFT code then relaxed the perfect cell and seven of the defect's structures in DD-RSH-CAM, on the same lattice. The perfect cell's atoms moved by up to 0.07 Å, which gained 0.39 eV, and the defect's structures were given the same moves beforehand. The valence-band top and the gap of 5.64 eV are DD-RSH-CAM's by our DFT code for the crystal's own cell, whose atoms were relaxed likewise, but on a k-mesh and with its symmetry kept. That widened the gap by 0.02 eV. DD-RSH-CAM's share of exact exchange falls from 100% at short range to 19% at long range, which is the inverse of the crystal's electronic permittivity, and is half way between at 0.3 Å. Where a band edge is made of d levels whose shell isn't full, DD-RSH-CAM's gap can be far too wide: by 1 to 3 eV in the monoxides from MnO to NiO (Liu et al., 2020, J. Phys.: Condens. Matter 32, 015502). In our tests it is 0.7 eV too wide in TiO₂, whose shell is empty, and in LiCoO₂, whose cobalt has no moment, it is 6.5 eV where HSE06 gives 4.2.", "At each structure's end our DFT code searched for a lower electronic state, with the net spin free. The atoms were held in that search, so it can miss a state that is lower only once they have moved. At a charge of +1 the state that counts is that search's, with opposed moments and no net spin, and lies 0.11 eV below the state with two unpaired electrons from which the search began, which is part of its gain on relaxing. At a charge of 0 the state that counts is that search's, with one unpaired electron, and lies 0.15 eV below the state with three unpaired electrons from which the search began, which is part of its gain on relaxing.", "At a charge of 0 the defect was also relaxed from the structure and spin that it first had in HSE06, which gave no clearly lower state that it holds tightly. At a charge of 0 the defect was also relaxed from this hybrid's state at a charge of −1, with a further hole put on another O nearby, which gave the state that counts, whose gain on relaxing is from there. It takes the larger supercell's change at −1, whatever is said of its own charge. At a charge of +1 the defect was also relaxed from this hybrid's state at a charge of 0, with a further hole put on another O nearby, which gave the state that counts, whose gain on relaxing is from there. It takes the larger supercell's change at 0, whatever is said of its own charge.", "With r²SCAN, VASP also relaxed the states that are stable or nearly so in a larger supercell, of 168 atoms whose images lie 12.8 Å apart, and corrected them likewise. That changed their energies by +0.01 eV at +1, +0.01 eV at 0, +0.05 eV at −1 and +0.12 eV at −2. DD-RSH-CAM wasn't run in that cell, and its energies at those charges are given the same changes. Any other charge takes the change of the nearest one that was repeated.", "As the Fermi level rises through the gap, the defect's charge goes from +1 to −1, then −2. (+1/−1) lies 1.70 eV above the valence-band top and 3.94 eV below the conduction-band bottom. It takes more than one electron at once, but there the charge 0 lies 0.02 eV higher, so near that a negative U isn't shown. (−1/−2) lies 2.34 eV above the valence-band top and 3.30 eV below the conduction-band bottom.", "Counting from the valence-band top, the study from r²SCAN's energies, in HSE06's gap of 4.7 eV, has (+1/0) at 1.59 eV; (0/−1) at 2.04 eV; (−1/−2) at 2.26 eV. That puts (+1/0) 3.15 eV, (0/−1) 2.70 eV and (−1/−2) 2.48 eV below HSE06's conduction-band bottom.", "At a charge of −2, with three unpaired electrons and 93% of the atoms' spin on one Cr, it has 6 O at 1.90 to 2.09 Å, where Ta had 6 O at 1.82 to 2.14 Å.", "The defect's own relaxation in DD-RSH-CAM gained 1.57 eV at +1, 0.67 eV at 0, 0.57 eV at −1 and 0.05 eV at −2.", "At a charge of −1 the defect can capture an electron from the conduction-band bottom, which frees 3.30 eV. The atoms then move, by 3.9 amu^½ Å in mass-weighted distance, and give 1.84 eV to phonons, so the emission peaks at 1.46 eV. Of that relaxation, 0.39 eV is the correction for the cell's size, mostly for the ions' polarisation beyond it. The motion and its forces are only those within the cell. By the forces that set off that motion, the phonons' mean energy is 49 meV, and so the Huang–Rhys factor is 38. That makes the band 0.70 eV wide at half its height in the cold, and 0.82 eV at 300 K. The two states' parabolas cross 0.29 eV up, which is the classical barrier to capture without light. Any error in DD-RSH-CAM's gap passes into these energies. Stiff modes rule the phonons' mean energy, so the Huang–Rhys factor is a lower bound. This isn't the light of a transition within Cr's own d or f shells, which wasn't calculated. This hybrid's light, as it's calculated here, wasn't checked against measurement.", "At a charge of −1 at least one starting structure didn't settle, or moved atoms too far out for this cell, and is left out. Where Cr has a partly filled d or f shell, its levels are less sure, since its starting structures and spins come from semilocal functionals, and a hybrid too can misplace such a shell. The search stops at a charge of −2, though the defect may have room for more electrons. So a level may be missing where the Fermi level is high. Runs beyond it were made, but some didn't settle or moved atoms too far out for this cell.", "The search can miss holes that are trapped on separate anions, and the hybrid was given a further start for them only where its notes say so, on one choice of atoms. So a state with several holes may lie lower than any here, by some tenths of an eV or more, which would move or add levels on the valence band's side."]}, "run_times": ["HSE06 single point, with a search for lower states, in our DFT code, 2 runs (70 atoms): 444 to 555 s each on 8 vCPUs (AMD EPYC).", "HSE06 relaxation, with a search for lower states, in our DFT code (70 atoms): 16 s on one H200.", "HSE06 band edges of the host in our DFT code (14 atoms): 24 s on 16 vCPUs (AMD EPYC).", "HSE06 relaxation of the host's own cell in our DFT code (14 atoms): 191 s on 8 vCPUs (Intel Xeon).", "HSE06 band edges of the host in our DFT code (14 atoms): 157 s on 8 vCPUs (Intel Xeon).", "HSE06 relaxation, with a search for lower states, in our DFT code, 5 runs (70 atoms): 2,558 to 6,893 s each on 8 vCPUs (Intel Xeon).", "DD-RSH-CAM single point, with a search for lower states, in our DFT code, 2 runs (70 atoms): 620 to 2,227 s each on 8 vCPUs (AMD EPYC, Intel Xeon).", "DD-RSH-CAM relaxation, with a search for lower states, in our DFT code, 8 runs (70 atoms): 625 to 17,317 s each on 8 vCPUs (AMD EPYC, Intel Xeon).", "DD-RSH-CAM band edges of the host in our DFT code (14 atoms): 86 s on 16 vCPUs (AMD EPYC).", "DD-RSH-CAM relaxation of the host's own cell in our DFT code (14 atoms): 487 s on 8 vCPUs (Intel Xeon).", "DD-RSH-CAM band edges of the host in our DFT code (14 atoms): 159 s on 8 vCPUs (AMD EPYC).", "HSE06 single point of a reference in our DFT code, 2 runs (1 to 2 atoms): 27 to 29 s each on 8 vCPUs (AMD EPYC).", "r²SCAN single point, with a search for lower states, in our DFT code, 5 runs (70 atoms): 41 to 293 s each on 8 vCPUs (AMD EPYC, Intel Xeon).", "r²SCAN single point of a reference in our DFT code, 2 runs (1 to 2 atoms): 4 to 8 s each on 8 vCPUs (AMD EPYC).", "G₀W₀ of the host in our DFT code (14 atoms): 18 s on 16 vCPUs (AMD EPYC).", "G₀W₀ of a doped supercell in our DFT code (70 atoms): 333 s on 16 vCPUs (Intel Xeon)."]}